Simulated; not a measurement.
{"formula": "MnNpF6", "space_group": "Fm-3m", "property": "relaxed structure and formation energy", "method": {"name": "r²SCAN+U (U = 1.7 eV on Mn and 1 eV on Np)", "program": "dft", "known_error": "On 18 oxides and halides of Np and Pu in our tests, each left out of the fit of its elements' energies, it missed measured formation enthalpies by 0.04 eV per atom on average, but, partly against estimated enthalpies, it put some halides 0.05 to 0.27 too low."}, "notes": ["A learned potential took the relaxation's first steps, and DFT finished it. No distortion of lower symmetry was looked for, except any that an order of spins or orbitals brings, so the crystal may be unstable against one.", "The values with spin–orbit coupling rest on a further run, with no atom moved and the spins started along c. All the others leave it out.", "The hull is built from a list of measured and predicted phases of these elements, in the same method. Most of those were relaxed by a learned potential and then loosely by DFT, which in a few left the potential's cell as it was.", "The energies of the metals with a U, and of O₂, F₂ and Cl₂, each have a shift that is fitted to measured formation enthalpies.", "In our tests on fluorides of Cr and Co, the method favoured the metal's higher valence by about 0.2 eV per metal atom, which bears on the energy above the hull.", "In our tests on halides, partly against estimated enthalpies, the method favoured trivalent Np too much, by up to 0.25 eV per atom, which bears on the energy above the hull.", "The formation energy is relative to Mn's fitted energy, Np's fitted energy and F₂'s fitted energy.", "Our list of phases has no other structure of this formula, so none was compared.", "The moments on neptunium are the spins alone, without the orbital moment, which opposes the spin and is usually as large or larger. The real moments on neptunium, and their order, may be quite different, or they may vanish.", "Neptunium has no stable isotope, so this crystal is radioactive.", "The formation energy isn't corrected for spin–orbit coupling.", "In our tests on five chlorides and bromides, the gap in r²SCAN with a U was up to 1.5 eV too narrow. We have tested no fluoride, whose gap may be several eV too narrow.", "r²SCAN+U can choose the wrong magnetic order, or give one to a crystal that really has none."], "caution": "Some of these results are doubtful; see the notes after them.", "structure": {"cell": {"a": 8.553}, "sites": [["Mn", "4a", 0, 0, 0], ["Np", "4b", 0.5, 0.5, 0.5], ["F", "24e", 0.2454, 0, 0]], "relaxed_in": "r²SCAN+U (U = 1.7 eV on Mn and 1 eV on Np)", "before_relaxation": {"source": "a calculated one from the Alexandria database", "space_group": "Fm-3m", "cell": {"a": 8.597}, "sites": [["Mn", "4a", 0, 0, 0], ["Np", "4b", 0.5, 0.5, 0.5], ["F", "24e", 0.2469, 0, 0]]}}, "values": {"formation_energy_eV_per_atom": -3.552, "energy_above_hull_meV_per_atom": 31, "band_gap_eV": 2.57, "gap_is_direct": true, "least_direct_gap_eV": 2.57, "density_g_per_cm3": 4.31, "volume_Å3_per_atom": 19.55, "magnetic_order": "ferromagnetic", "kind_of_order_is_decided_in_this_method": true, "net_moment_μB_per_formula_unit": 8.0, "band_gap_with_spin_orbit_eV": 2.55, "dimensions_of_bonding": 3, "is_polar": false, "nearest_neighbours_Å": {"Mn–F": 2.1, "Np–F": 2.18}, "neighbours": {"Mn": "6 F at 2.10 Å [MnF₆ octahedron]", "Np": "6 F at 2.18 Å [NpF₆ octahedron]", "F": "1 Mn at 2.10 Å and 1 Np at 2.18 Å"}, "lowest_mixture_of_other_formulas": [{"formula": "NpF4", "space_group": "C2/c", "share_of_atoms": 0.625, "formation_energy_eV_per_atom": -3.96, "structure_is_from": "OQMD"}, {"formula": "MnF2", "space_group": "P4_2/mnm", "share_of_atoms": 0.375, "formation_energy_eV_per_atom": -2.953, "structure_is_from": "the Materials Project"}], "energy_above_that_mixture_meV_per_atom": 31}, "notes_on_the_results": {"notes": ["Through its 6 F, Mn shares corners with 6 Np. Through its 6 F, Np shares corners with 6 Mn.", "The relaxed crystal is itself among the listed phases, one from Alexandria.", "Occupations of the d and f shells' natural orbitals, out of 1 for each spin, with U = 1.7 eV on Mn and 1 eV on Np: Mn, majority 1.00 × 3, 0.98 × 2 and minority 0.07 × 2, 0.02 × 3; Np, majority 1.00 × 3, 0.12 × 3, 0.00 and minority 0.08 × 3, 0.03 × 3, 0.00. These 5f orbitals are found without spin–orbit coupling, which would mix them, so the real states are combinations of them.", "The electrons with a U may settle in several states, and this is the lowest that a search found in this cell.", "The band gap is direct, at L. Both edges of the gap belong to the majority spin."]}, "run_times": {"relaxation_and_ground_state": ["The learned potential PET-OMat, first guess at the structure, which DFT may not use (8 atoms): 11 s on 4 vCPUs (AMD EPYC).", "r²SCAN+U single point, 13 runs (spin-polarised): from 6 s (8 atoms, 3×3×3 k-mesh, light settings) to 61 s (32 atoms, 16 k-points, light settings) on 4 vCPUs (Intel Xeon), summing to 4.8 min.", "r²SCAN+U single point, 2 runs (spin-polarised): 35 s (16 atoms, 256 k-points) and 2.0 min (32 atoms, 128 k-points) on 16 vCPUs (Intel Xeon).", "r²SCAN+U search for the lowest filling of the orbitals, 2 runs (8 atoms, 16 k-points, spin-polarised, light settings): 5 to 74 s each on 4 vCPUs (Intel Xeon).", "r²SCAN+U relaxation (8 atoms, 4×4×4 k-mesh, spin-polarised, 5 steps): 46 s on 4 vCPUs (Intel Xeon).", "r²SCAN+U single point with band energies, 4 runs (8 atoms, spin-polarised): from 15 s (4×4×4 k-mesh, bands at 12 k-points) to 38 s (8×8×8 k-mesh, bands at 32 k-points) on 4 vCPUs (Intel Xeon), summing to 1.8 min.", "r²SCAN+U+SOC single point with band energies (8 atoms, 4×4×4 k-mesh, bands at 12 k-points): 2.3 min on 4 vCPUs (Intel Xeon).", "Together these used 86 vCPU-minutes."]}}